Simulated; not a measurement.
{"material": "amorphous SiO₂/largely crystalline HfO₂ with an oxide layer of 75% Sr and 25% Nb", "family": "dipole layers between amorphous silica and largely crystalline hafnia", "design": {"dopant": "Nb", "codopant": "Sr", "share": 75}, "added_cations_1e14_per_cm2": {"Nb": 1.81, "Sr": 5.44}, "method": "Learned potentials made this structure. NEP89 quenched the two films, and PET-MAD relaxed them, and then, with every mass set to 25 u, melted the middle of the stack at 5000 K, held it at 3200 K for 4.5 ps, cooled it to 1400 K in 9 ps and then to 100 K, and relaxed it. r²SCAN at 500 eV (PAW, Γ point, dipole correction) then relaxed it for up to 12 steps, towards 0.12 eV/Å. Atoms tagged 0 stayed where the potentials put them, and those tagged 2 moved as one body. The undoped stacks' and crystalline oxides' values were calculated beforehand in the DFT code, with the same PAW files. A threshold shift is the vacuum step of a blank, which is the same stack with a layer of HfO₂, less this stack's.", "check_against_measurements": "This method missed its check: for six elements, differences between mean shifts were 0.32 V off, where 0.25 was allowed and predicting no change gives 0.44. That supports a large change's direction, and not its size. The other quantities are unchecked. No measured shift was compared for Nb. Measured with Sr alone, in other stacks: the most negative of five caps of unknown dose (Kirsch et al., Applied Physics Letters, 2008), whose shifts were 0.25 to 0.6 V in size (Sivasubramani et al., VLSI Symposium 2007).", "limits": "There is no silicon channel, gate metal or fixed charge, and the layer was put at the interface by hand. The potentials have no explicit long-range electrostatics. PET-MAD's energies favour large dipoles more than r²SCAN's do, so it probably exaggerates differences between layers. The slab's free faces can set its gap. The melt's height is fixed by an assumed volume for each oxide, which the added thickness mostly repeats.", "note": "This is one small glass. Its step scatters from glass to glass by 0.6 to 1.2 V, depending on the layer, so only the mean of many is a prediction. A state's shares are as the DFT code divides it among the atoms, and another division would give other shares.", "zero_of_the_shifts": "The blank only adds HfO₂ to HfO₂, which should shift nothing, yet its vacuum step lies 0.26 ± 0.05 V from that of the stack with no layer, for an unknown cause. So the zero of these shifts is unsure by about that much, and those from the blank were mostly more negative than the measured ones.", "threshold_shift_of_all_cells_V": {"mean": -0.974, "standard_error": 0.083, "cells": 128, "mean_from_the_stack_with_no_layer": -0.709}, "r2SCAN": {"vacuum_step_hafnia_less_silica_eV": -0.599, "slab_gap_eV": 3.25, "highest_filled_state_shares": {"Si": 0.0, "O": 0.94, "Hf": 0.05, "Sr": 0.0, "Nb": 0.0}, "lowest_empty_state_shares": {"Si": 0.01, "O": 0.33, "Hf": 0.04, "Sr": 0.0, "Nb": 0.62}, "threshold_shift_V": -0.805, "largest_force_left_eV_per_angstrom": 0.088, "dopants": {"Nb": {"effective_coordination_number": 4.54, "oxygen_bond_angstrom": 1.903, "share_of_its_oxygens_on_Si": 0.44, "share_of_its_oxygens_on_Hf": 0.33}, "Sr": {"effective_coordination_number": 4.93, "oxygen_bond_angstrom": 2.52, "share_of_its_oxygens_on_Si": 0.56, "share_of_its_oxygens_on_Hf": 0.52}}, "Si_O_Si_bridges": 40, "oxygens_on_one_Si": 17, "O_O_bonds": 0}, "structure_from_the_learned_potentials": {"cell_angstrom": [10.5, 10.5, 29.0], "elements": "Si O Si O O Si Si O Si O O O O Si O Si O O O O Si O Si O O Si Si Si O O O O Si O O Si O O O Si O O O Si O Si O O O O O O O Si Si O O O O O O O Si Si Si O Si O O Si O O O Hf O O O Hf Hf O Hf O O O O O O O O O O Hf O O O Hf O O O Hf O O O O O Hf O O O Hf O Hf O Hf Hf O Hf O O O O O Hf Hf O Hf Hf O O O Hf O Hf Hf O O Hf O O O Hf O Hf Hf O O O Sr Sr Nb Nb Sr O O Sr Sr O O O O O O Sr", "tags": "0000110001101111111110100001111010101101010011010100110011100000000011001221112122121221222111111121221122212212212212111222111122122112212221111111111111111111111", "positions_angstrom": [[4.75, 7.036, 8.519], [2.42, 5.132, 5.773], [0.911, 1.338, 6.038], [9.968, 1.146, 5.269], [2.836, 2.163, 17.975], [7.183, 5.556, 9.207], [4.015, 5.354, 6.15], [6.361, 6.863, 8.729], [9.177, 10.267, 5.702], [10.105, 8.327, 9.499], [3.443, 9.89, 11.325], [8.077, 5.046, 7.871], [6.231, 5.018, 15.054], [4.451, 0.665, 11.078], [5.954, 4.664, 9.871], [9.94, 9.643, 10.407], [3.245, 4.457, 9.96], [8.133, 5.069, 13.046], [4.596, 0.934, 9.453], [2.143, 8.682, 9.417], [1.742, 4.671, 9.345], [4.184, 5.686, 7.759], [2.185, 8.911, 11.043], [8.884, 2.545, 7.983], [4.571, 6.675, 5.362], [6.017, 2.934, 6.125], [1.333, 4.062, 6.366], [2.668, 2.954, 16.45], [0.772, 9.775, 11.357], [4.566, 5.207, 12.157], [3.853, 1.885, 11.896], [9.097, 10.41, 7.342], [7.618, 4.48, 14.512], [2.568, 8.235, 5.381], [8.456, 9.66, 11.08], [8.727, 3.839, 7.01], [8.812, 4.39, 15.577], [7.193, 0.984, 9.458], [7.56, 3.459, 5.921], [8.125, 6.366, 12.059], [10.188, 4.301, 6.373], [9.532, 3.186, 18.444], [1.618, 2.688, 5.532], [0.97, 7.788, 8.734], [1.292, 6.23, 8.985], [7.402, 0.462, 10.975], [4.386, 8.223, 7.458], [5.926, 0.09, 11.544], [6.209, 0.022, 7.377], [9.994, 0.649, 9.727], [0.701, 8.116, 7.2], [10.209, 9.089, 5.181], [0.805, 4.087, 10.505], [4.534, 5.214, 10.565], [6.171, 10.5, 5.747], [0.667, 1.459, 7.637], [7.092, 7.504, 12.566], [2.959, 6.892, 14.805], [4.288, 6.834, 10.071], [5.818, 1.536, 5.286], [7.659, 10.104, 5.172], [1.819, 3.884, 7.888], [4.148, 8.184, 5.836], [5.887, 1.155, 8.487], [1.2, 8.951, 5.895], [4.926, 4.071, 5.733], [9.696, 1.158, 8.228], [5.078, 9.391, 5.246], [8.138, 5.932, 10.49], [2.263, 5.9, 15.889], [1.77, 10.483, 5.907], [5.759, 2.565, 7.696], [8.386, 5.878, 18.007], [4.251, 2.551, 23.404], [0.251, 9.554, 21.816], [7.417, 7.806, 20.196], [9.152, 1.053, 15.444], [3.53, 2.772, 19.941], [6.917, 7.801, 22.301], [7.256, 0.716, 20.305], [4.254, 6.049, 23.403], [3.108, 0.801, 23.826], [1.962, 1.148, 20.135], [5.55, 7.799, 23.774], [0.308, 5.752, 18.812], [0.253, 6.053, 21.816], [5.502, 9.553, 21.818], [9.507, 0.891, 19.32], [0.298, 4.3, 23.771], [8.027, 2.551, 22.012], [8.03, 6.051, 22.011], [9.982, 4.842, 17.146], [4.394, 2.598, 16.214], [10.438, 1.651, 13.352], [5.377, 7.555, 17.388], [2.276, 5.863, 19.28], [7.09, 2.218, 18.023], [6.669, 0.359, 16.376], [8.358, 4.301, 23.824], [8.961, 6.34, 19.84], [5.499, 2.552, 21.817], [3.109, 7.802, 23.825], [1.162, 3.537, 17.164], [2.375, 7.599, 20.135], [0.248, 2.55, 21.813], [9.503, 2.55, 23.4], [3.107, 4.302, 23.828], [2.674, 6.622, 17.317], [5.549, 4.3, 23.773], [9.506, 9.55, 23.404], [4.344, 9.942, 17.431], [9.502, 6.05, 23.401], [0.301, 0.802, 23.773], [3.589, 8.416, 16.25], [1.666, 4.301, 22.3], [2.779, 9.552, 22.014], [0.789, 0.462, 15.272], [5.502, 6.05, 21.816], [5.11, 8.766, 15.034], [8.083, 9.503, 17.936], [2.075, 1.978, 15.255], [8.36, 0.803, 23.828], [4.253, 9.551, 23.402], [6.916, 0.801, 22.302], [8.129, 1.665, 11.746], [8.646, 9.483, 19.924], [5.158, 1.269, 17.458], [4.017, 4.558, 19.135], [2.776, 2.552, 22.015], [2.78, 6.05, 22.014], [0.775, 2.018, 18.699], [5.549, 0.803, 23.775], [1.666, 0.8, 22.299], [8.512, 0.863, 17.308], [1.77, 4.01, 20.172], [8.028, 9.551, 22.02], [1.668, 7.801, 22.3], [2.099, 9.563, 15.659], [8.359, 7.798, 23.827], [0.3, 7.802, 23.772], [6.915, 4.301, 22.3], [7.501, 4.373, 20.197], [6.56, 8.807, 16.476], [8.08, 2.52, 19.784], [10.226, 9.372, 14.132], [9.508, 7.196, 12.493], [0.303, 0.751, 17.204], [4.643, 7.571, 12.923], [4.018, 9.432, 19.831], [8.631, 8.627, 13.68], [8.599, 1.516, 13.628], [1.348, 1.935, 11.336], [4.821, 1.369, 19.412], [2.275, 7.635, 11.953], [6.003, 5.2, 17.648], [4.696, 3.4, 13.856], [9.917, 8.045, 19.748], [8.011, 8.012, 15.293], [0.668, 5.808, 15.674], [2.982, 4.451, 15.681], [7.727, 10.303, 13.57], [7.353, 2.87, 14.089], [1.008, 5.984, 12.953]]}, "structure_after_r2SCAN": {"cell_angstrom": [10.5, 10.5, 29.0], "elements": "Si O Si O O Si Si O Si O O O O Si O Si O O O O Si O Si O O Si Si Si O O O O Si O O Si O O O Si O O O Si O Si O O O O O O O Si Si O O O O O O O Si Si Si O Si O O Si O O O Hf O O O Hf Hf O Hf O O O O O O O O O O Hf O O O Hf O O O Hf O O O O O Hf O O O Hf O Hf O Hf Hf O Hf O O O O O Hf Hf O Hf Hf O O O Hf O Hf Hf O O Hf O O O Hf O Hf Hf O O O Sr Sr Nb Nb Sr O O Sr Sr O O O O O O Sr", "tags": "0000110001101111111110100001111010101101010011010100110011100000000011001221112122121221222111111121221122212212212212111222111122122112212221111111111111111111111", "positions_angstrom": [[4.75, 7.036, 8.519], [2.42, 5.132, 5.773], [0.911, 1.338, 6.038], [9.968, 1.146, 5.269], [2.789, 2.169, 17.902], [7.18, 5.549, 9.196], [4.015, 5.354, 6.15], [6.361, 6.863, 8.729], [9.177, 10.267, 5.702], [10.109, 8.33, 9.489], [3.44, 9.908, 11.303], [8.077, 5.046, 7.871], [6.233, 5.04, 15.011], [4.457, 0.671, 11.061], [5.946, 4.658, 9.851], [9.946, 9.647, 10.394], [3.234, 4.447, 9.945], [8.125, 5.096, 12.999], [4.59, 0.927, 9.434], [2.152, 8.673, 9.41], [1.73, 4.674, 9.338], [4.184, 5.686, 7.759], [2.193, 8.914, 11.036], [8.884, 2.545, 7.983], [4.571, 6.675, 5.362], [6.017, 2.934, 6.125], [1.333, 4.062, 6.366], [2.642, 2.907, 16.365], [0.782, 9.775, 11.335], [4.556, 5.18, 12.135], [3.866, 1.898, 11.87], [9.097, 10.41, 7.342], [7.611, 4.493, 14.454], [2.568, 8.235, 5.381], [8.455, 9.66, 11.042], [8.727, 3.839, 7.01], [8.837, 4.381, 15.474], [7.197, 0.976, 9.442], [7.56, 3.459, 5.921], [8.152, 6.385, 12.01], [10.188, 4.301, 6.373], [9.499, 3.207, 18.381], [1.618, 2.688, 5.532], [0.97, 7.788, 8.734], [1.291, 6.229, 8.968], [7.406, 0.468, 10.968], [4.386, 8.223, 7.458], [5.926, 0.097, 11.524], [6.209, 0.022, 7.377], [10.004, 0.652, 9.72], [0.701, 8.116, 7.2], [10.209, 9.089, 5.181], [0.781, 4.082, 10.473], [4.526, 5.196, 10.547], [6.171, 10.5, 5.747], [0.667, 1.459, 7.637], [7.115, 7.53, 12.481], [2.986, 6.851, 14.757], [4.286, 6.821, 10.064], [5.818, 1.536, 5.286], [7.659, 10.104, 5.172], [1.819, 3.884, 7.888], [4.148, 8.184, 5.836], [5.887, 1.155, 8.487], [1.2, 8.951, 5.895], [4.926, 4.071, 5.733], [9.696, 1.158, 8.228], [5.078, 9.391, 5.246], [8.154, 5.921, 10.451], [2.297, 5.868, 15.854], [1.77, 10.483, 5.907], [5.759, 2.565, 7.696], [8.368, 5.871, 17.908], [4.065, 2.536, 23.264], [0.065, 9.54, 21.675], [7.379, 7.798, 20.074], [9.169, 1.012, 15.347], [3.507, 2.763, 19.868], [6.731, 7.786, 22.161], [7.184, 0.709, 20.165], [4.068, 6.035, 23.262], [2.922, 0.787, 23.685], [1.905, 1.077, 20.023], [5.364, 7.784, 23.633], [0.293, 5.76, 18.716], [0.067, 6.038, 21.675], [5.315, 9.539, 21.677], [9.466, 0.89, 19.222], [0.112, 4.286, 23.63], [7.841, 2.536, 21.872], [7.843, 6.036, 21.87], [9.976, 4.841, 17.074], [4.366, 2.521, 16.119], [10.442, 1.71, 13.266], [5.384, 7.486, 17.243], [2.242, 5.852, 19.221], [7.083, 2.211, 17.89], [6.7, 0.341, 16.254], [8.171, 4.286, 23.683], [8.915, 6.363, 19.74], [5.312, 2.537, 21.676], [2.923, 7.787, 23.684], [1.109, 3.496, 17.039], [2.246, 7.611, 20.027], [0.062, 2.535, 21.672], [9.317, 2.535, 23.26], [2.921, 4.287, 23.688], [2.712, 6.569, 17.281], [5.363, 4.285, 23.633], [9.32, 9.535, 23.263], [4.433, 9.889, 17.347], [9.316, 6.035, 23.26], [0.115, 0.787, 23.632], [3.648, 8.372, 16.175], [1.48, 4.286, 22.159], [2.593, 9.537, 21.873], [0.808, 0.406, 15.226], [5.316, 6.036, 21.676], [5.132, 8.76, 14.947], [8.082, 9.488, 17.845], [2.056, 1.946, 15.157], [8.174, 0.788, 23.688], [4.067, 9.536, 23.262], [6.73, 0.786, 22.162], [8.138, 1.685, 11.699], [8.608, 9.486, 19.848], [5.203, 1.243, 17.351], [3.983, 4.543, 19.11], [2.59, 2.537, 21.874], [2.594, 6.035, 21.873], [0.74, 2.045, 18.63], [5.363, 0.788, 23.634], [1.48, 0.786, 22.158], [8.52, 0.842, 17.211], [1.669, 3.945, 20.018], [7.842, 9.537, 21.879], [1.482, 7.786, 22.159], [2.126, 9.533, 15.652], [8.173, 7.784, 23.687], [0.114, 7.788, 23.631], [6.729, 4.286, 22.159], [7.328, 4.333, 20.057], [6.58, 8.784, 16.419], [8.023, 2.51, 19.68], [10.254, 9.358, 14.06], [9.536, 7.202, 12.418], [0.291, 0.737, 17.132], [4.679, 7.532, 12.889], [3.696, 9.58, 19.689], [8.636, 8.651, 13.603], [8.623, 1.568, 13.578], [1.381, 1.961, 11.324], [4.78, 1.378, 19.286], [2.297, 7.649, 11.954], [5.994, 5.159, 17.63], [4.716, 3.373, 13.813], [9.869, 8.047, 19.607], [8.017, 8.02, 15.206], [0.702, 5.81, 15.631], [2.991, 4.412, 15.643], [7.766, 10.331, 13.486], [7.327, 2.895, 14.021], [1.021, 6.032, 13.018]]}, "run_times": ["melt and quench of 2 cells with the learned potential PET-MAD, 64 runs (163 atoms): 3,030 to 8,620 s each on 4 vCPUs (AMD EPYC, Intel Xeon).", "r²SCAN relaxation, 128 runs (163 atoms): 146 to 1,236 s each on 16 vCPUs (AMD EPYC, Intel Xeon).", "HSE06 single point, 4 runs (163 atoms): 432 to 804 s each on 16 vCPUs (AMD EPYC)."]}